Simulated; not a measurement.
{"formula": "Ti6PdAu", "space_group": "Pm-3", "property": "relaxed structure and formation energy", "method": {"name": "r²SCAN", "program": "our DFT code", "known_error": "On alloys and other crystals with few anions or none in our tests, it missed measured formation enthalpies by 0.05 eV per atom and volumes by 1.5% on average. Its competing phases and elements may have used one too. Put on one zero, their energies agreed within 0.13 meV per atom in nine of ten, but about one magnetic run in fifty ended in another state."}, "notes": ["A learned potential took the relaxation's first steps, and DFT finished it. No distortion of lower symmetry was looked for, except any that an order of spins or orbitals brings, so the crystal may be unstable against one.", "The values with spin–orbit coupling rest on a further run, with no atom moved and the spins started along c. All the others leave it out. In our tests on six compounds, our DFT code and VASP differed by 0.01 eV per atom on average in the coupling's effect on the formation energy.", "The hull is built from a list of measured and predicted phases of these elements, in the same method. Most of those were relaxed by a learned potential and then loosely by DFT, which in a few left the potential's cell as it was.", "In our tests the cohesive energies of 22 transition metals missed by 0.4 eV per atom on average, and a compound carries its elements' errors in proportion.", "The states at the Fermi level are averaged over about 0.1 eV.", "Our list of phases has no other structure of this formula, so none was compared."], "caution": "Some of these results are doubtful; see the notes after them.", "values": {"formation_energy_eV_per_atom": -0.363, "energy_above_hull_meV_per_atom": 1, "cohesive_energy_eV_per_atom": 4.82, "band_gap_eV": 0.0, "states_at_fermi_level_per_eV_per_atom": 0.8, "unenhanced_sommerfeld_coefficient_mJ_per_K2_per_mol_of_atoms": 1.89, "density_g_per_cm3": 7.52, "volume_Å3_per_atom": 16.3, "magnetic_order": "antiferromagnetic", "kind_of_order_is_decided_in_this_method": true, "net_moment_μB_per_formula_unit": 0.0, "formation_energy_with_spin_orbit_eV_per_atom": -0.382, "band_gap_with_spin_orbit_eV": 0.0, "states_at_fermi_level_with_spin_orbit_per_eV_per_atom": 0.81, "dimensions_of_bonding": 3, "is_polar": false, "nearest_neighbours_Å": {"Ti–Ti": 2.52, "Ti–Au": 2.83, "Ti–Pd": 2.84}, "neighbours": {"Ti": "10 Ti (1 at 2.52, 1 at 2.55 and 8 at 3.11 Å), 2 Au at 2.83 Å and 2 Pd at 2.84 Å", "Pd": "12 Ti at 2.84 Å [icosahedron]", "Au": "12 Ti at 2.83 Å [icosahedron]"}, "lowest_mixture_of_other_formulas": [{"formula": "Ti3Au", "space_group": "Pm-3n", "share_of_atoms": 0.5, "formation_energy_eV_per_atom": -0.387, "structure_is_from": "the Materials Project"}, {"formula": "Ti3Pd", "space_group": "Pm-3n", "share_of_atoms": 0.5, "formation_energy_eV_per_atom": -0.342, "structure_is_from": "the Materials Project"}], "energy_above_that_mixture_meV_per_atom": 1}, "structure": {"cell": {"a": 5.071}, "sites": [["Ti", "6f", 0.2511, 0, 0.5], ["Pd", "1a", 0, 0, 0], ["Au", "1b", 0.5, 0.5, 0.5]], "relaxed_in": "r²SCAN", "before_relaxation": {"source": "a calculated one from the Open Quantum Materials Database", "space_group": "Pm-3", "cell": {"a": 5.063}, "sites": [["Ti", "6f", 0.2479, 0, 0.5], ["Pd", "1a", 0, 0, 0], ["Au", "1b", 0.5, 0.5, 0.5]]}}, "notes_on_the_results": {"notes": ["The formation energy is relative to ω-Ti (lower in r²SCAN than its usual form), fcc Pd (ferromagnetic in r²SCAN, unlike the real metal; the moments lower it by about 10 meV per atom) and fcc Au.", "The relaxed crystal is itself among the listed phases, one from OQMD.", "DFT often gives a metal weak moments that the real one lacks, so this one's may not be real."]}, "run_times": {"relaxation_and_ground_state": ["The learned potential PET-MAD, first guess at the structure, which DFT may not use (8 atoms): 11 s on 4 vCPUs (AMD EPYC).", "Our DFT code, r²SCAN single point, 7 runs (8 atoms): from 6 s (250 k-points, light settings) to 30 s (250 k-points, spin-polarised, light settings) on 4 vCPUs (AMD EPYC), summing to 1.8 min.", "Our DFT code, r²SCAN single point, 5 runs (spin-polarised): from 19 s (16 atoms, 5×5×5 k-mesh, light settings) to 41 s (16 atoms, 7×7×7 k-mesh) on 16 vCPUs, summing to 2.4 min.", "Our DFT code, r²SCAN relaxation, 6 runs (spin-polarised): from 12 s (8 atoms, 432 k-points, 5 steps) to 44 s (16 atoms, 6×6×6 k-mesh, 6 steps) on 16 vCPUs, summing to 2.8 min.", "Our DFT code, r²SCAN single point with band energies (16 atoms, 7×7×7 k-mesh, bands at 145 k-points, spin-polarised): 55 s on 16 vCPUs (AMD EPYC).", "Our DFT code, r²SCAN single point with density of states (16 atoms, 4×4×4 k-mesh, 8×8×8 k-mesh for the density of states, spin-polarised): 21 s on 16 vCPUs (AMD EPYC).", "Our DFT code, r²SCAN+SOC single point with density of states (16 atoms, 4×4×4 k-mesh, 8×8×8 k-mesh for the density of states): 15 min on 16 vCPUs (AMD EPYC).", "Together these used 6.0 vCPU-hours."]}}